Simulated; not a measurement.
{"formula": "Ca2Ga2Se2S3", "space_group": "P-3m1", "property": "dielectric response", "method": {"name": "r²SCAN perturbation theory for the field, and r²SCAN+rVV10 finite displacements for the vibrations, at 0 K", "program": "dft", "known_error": "In our tests against measurements, in r²SCAN, electronic permittivities of main-group and closed-shell compounds were typically 4% too high (65 crystals), and static ones under 20 were 4% off (85, mostly measured at room temperature)."}, "notes": ["In our tests on crystals that have gaps under 1.5 eV and no Pb or Bi, the electronic permittivity was up to 40% off.", "The indices and the reflectance, at normal incidence, hold well below the gap and above the vibrations, and the polarisability is by Clausius and Mossotti's relation. A single permittivity is a mean over directions, and the single index and the reflectance follow from the mean electronic permittivity. The principal indices are listed lowest first, and the birefringence is their spread.", "Tensors have x along a and y in the plane of a and b, and a Born tensor is that of the atom at its site's listed position, with a row for each direction of the field. An element's sites are numbered in the structure's order.", "The listed frequencies are harmonic, at Γ and transverse, with each degenerate set given once. Stability away from Γ wasn't calculated.", "The remaining notes are on the crystal's structure and ground state.", "The gap in r²SCAN+rVV10 is typically 20 to 30% too narrow, by our tests."], "caution": "Some of these results are doubtful; see the notes after them.", "values": {"static_permittivity": 9.76, "electronic_permittivity": 5.47, "ionic_permittivity": 4.29, "refractive_index": 2.34, "principal_refractive_indices": [2.249, 2.383, 2.383], "birefringence": 0.133, "reflectance_below_the_gap": 0.161, "electronic_polarisability_Å3_per_formula_unit": 30.9, "static_permittivity_tensor": [[11.1, 0, 0], [0, 11.1, 0], [0, 0, 7.08]], "electronic_permittivity_tensor": [[5.68, 0, 0], [0, 5.68, 0], [0, 0, 5.06]], "born_charges_e": [{"site": "Ca", "mean": 2.34, "tensor": [[2.29, 0, 0], [0, 2.29, 0], [0, 0, 2.44]]}, {"site": "Ga", "mean": 2.64, "tensor": [[2.88, 0, 0], [0, 2.88, 0], [0, 0, 2.14]]}, {"site": "Se", "mean": -1.84, "tensor": [[-2.4, 0, 0], [0, -2.4, 0], [0, 0, -0.72]]}, {"site": "S1", "mean": -2.4, "tensor": [[-2.34, 0, 0], [0, -2.34, 0], [0, 0, -2.52]]}, {"site": "S2", "mean": -1.94, "tensor": [[-1.61, 0, 0], [0, -1.61, 0], [0, 0, -2.6]]}], "infrared_active_frequencies_cm-1": [49, 144, 185, 190, 228, 249, 317, 435], "permittivity_that_each_adds": [0.48, 0.05, 1.17, 0.57, 0.04, 1.39, 0.38, 0.21], "other_optical_frequencies_cm-1": [34, 70, 100, 188, 204, 230, 284, 467], "highest_polar_longitudinal_frequency_cm-1": 467}, "structure": {"cell": {"a": 3.933, "c": 16.138}, "sites": [["Ca", "2d", "1/3", "2/3", 0.1033], ["Ga", "2d", "1/3", "2/3", 0.6662], ["Se", "2d", "1/3", "2/3", 0.3991], ["S", "1a", 0, 0, 0], ["S", "2d", "1/3", "2/3", 0.8012]], "relaxed_in": "r²SCAN+rVV10", "starting_structure": "a calculated one, made by putting other elements into a structure from the Materials Project or the Crystallography Open Database and relaxing it with the learned potential PET-OMat"}, "ground_state": {"method": "r²SCAN+rVV10", "program": "dft", "energy_above_hull_meV_per_atom": 35, "magnetic_order": "none"}, "notes_on_the_results": {"notes": ["The least direct gap is only 1.31 eV in r²SCAN+rVV10, whose gaps are usually too narrow, so the electronic permittivity and the figures that grow with it may be too large. In our tests r²SCAN's ε∞ was 7% above measurement in GaAs, but 29% in Cu₂O, whose band edge has d states.", "Of the 4.29 that the ions add to the mean permittivity, 1.39 comes from the vibration at 249 cm⁻¹ (kinetic energy 50% S and 50% Ca), 1.17 from that at 185 cm⁻¹ (45% S, 29% Ga and 25% Se) and 0.57 from that at 190 cm⁻¹ (53% S, 23% Se and 23% Ga). The lowest vibration that adds 0.1 or more is at 49 cm⁻¹ (32% S, 31% Ca, 19% Ga and 19% Se), and adds 0.48. The polar vibrations' mean frequency, weighted by what each adds and taken over inverse squares, is 124 cm⁻¹.", "The lowest optical vibration's kinetic energy is 50% Se and 48% Ga, and the highest one's 72% S and 23% Ga.", "The structure's symmetry forbids piezoelectricity."]}, "run_times": {"this_property": ["r²SCAN+rVV10 finite-difference Γ-point phonons with their ground state (9 atoms, 144 k-points): 47 s on 16 vCPUs (Intel Xeon).", "r²SCAN DFPT permittivity and Born charges with their ground state (9 atoms, 144 k-points, further k-points of its own for the field's response): 27 s on 16 vCPUs (AMD EPYC).", "Together these used 20 vCPU-minutes."]}}